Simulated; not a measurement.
{"material": "amorphous W₄₉Ni₃₀N₂₁", "nominal_atomic_percent": {"N": 21.0, "Ni": 30.0, "W": 49.0}, "how_its_cells_were_made": "The learned potential PET-MAD-S 1.6 cooled 6 melts of about 100 atoms (starting temperature 3300 to 4100 K) at 74 to 90 K/ps, with its pressure corrected to DFT's, to 45% of their starting temperature, and then to 300 K in a few ps. VASP, in r²SCAN at one k-point, without spin, then relaxed each glass's atoms and volume at 0 K. Springs keep nitrogen atoms from pairing while a cell is hot, so a real melt might lose that nitrogen as gas. So fast a quench leaves more disorder than a real glass has, and the composition may really crystallise or unmix.", "cells": 6, "density": {"method": "The volume that VASP's r²SCAN gave after the learned potential's quench.", "known_error": "Against 31 measured amorphous metals it was 3% high on average, and its root-mean-square error in a change was 9%.", "g_per_cm3": 14.5}, "resistivity": {"method": "Calculated by the Kubo–Greenwood formula, in r²SCAN without spin, by our plane-wave PAW DFT code, at 500 eV on a shifted 3×3×3 mesh. The formula's delta function is broadened to a half-width of 0.1 eV at 1/e of its height. The cells' conductivities are averaged over the axes and then over the cells. The structure is VASP's relaxed one, with no thermal motion, so the temperature enters only by the Fermi function. Spin–orbit coupling, localisation beyond the cell, and a real sample's impurities, voids and surfaces are left out.", "known_error": "It narrowly missed our bar on 93 measured amorphous metals with under 40% of Mn, Fe and Co. It was about 10% low on average, and the root-mean-square error of the logarithm was 26% (32% among films), against 53% for one constant. By a split made afterwards, the 71 that are based on transition metals give 21% against 28%, with 83% of clearly different pairs in the right order, where our bar is 85%. All ten that measure over 300 µΩ cm came out at 0.4 to 0.7 of that. Only one of the 93 held nitrogen, and none was a boride or phosphide of an early transition metal.", "numerical_tests": "In tests on other cells, a 4×4×4 mesh moved seven resistivities by −2 to +7%. In PBEsol, 200 atoms moved three glasses' by about 1%, and raised a better conductor's by 19%. Our own sum on VASP's matrix elements agreed within 3% in three cells, in r²SCAN and PBEsol.", "cautions": ["Some of these results are doubtful; see the notes after them."], "at_300_k_microohm_cm": 183.0, "its_standard_error_over_the_cells": 4.0, "by_cell_microohm_cm": {"1": 197.0, "2": 168.0, "3": 176.0, "4": 185.0, "5": 186.0, "6": 189.0}, "at_other_broadenings_microohm_cm": {"0.05 eV": 192.0, "0.2 eV": 178.0, "0.4 eV": 170.0}, "notes_on_the_results": {"cautions": ["In cells 1 and 6, the program found no broadening at which the conductivity is level at 300 K.", "Among the checked alloys that were calculated at 100 to 200 µΩ cm, one constant did as well as this method (22%), so a small difference from another such alloy may not be real."]}}, "thermal_conductivity": {"method": "The electrons' part is from the same Kubo–Greenwood sums, in r²SCAN without spin, by our plane-wave PAW DFT code. The vibrations' part is by the harmonic theory of Allen and Feldman, in r²SCAN without spin, by our plane-wave PAW DFT code. That relaxed the atoms of cells 1 and 2 again, and found the force constants by perturbation theory, at 500 eV and Γ with the levels smeared by 0.2 eV. They were interpolated to 4×4×4 wavevectors, and the theory's delta function was given a standard deviation of 0.56 to 0.62 meV. The structure is frozen at every temperature. Anharmonicity and the long free paths of sound waves are left out.", "known_error": "It failed our check on 17 totals from laboratories, with a root-mean-square error of the logarithm of 44%, against 42% for a guess from one resistivity for all. Without one paper's three Fe–Sn films, whose values are indirect, those are 27 and 39%. By a split made afterwards, the seven non-magnetic ones, all bulk glasses of Zr or Pd, give 9 and 15%, but are too few to judge by. The electrons' part has the resistivity's error. In five non-magnetic glasses the vibrations' part was 0.4 to 0.8 of what the measured total leaves after the Wiedemann–Franz law. Only room temperature was compared.", "cautions": ["Some of these results are doubtful; see the notes after them."], "total_at_300_k_w_per_m_k": 4.49, "electrons_part_at_300_k_w_per_m_k": 3.98, "their_lorenz_number_v2_per_k2": 2.43e-08, "vibrations_part_at_300_k_w_per_m_k": 0.51, "total_by_temperature_w_per_m_k": {"100 K": 1.75, "150 K": 2.46, "200 K": 3.14, "250 K": 3.82, "300 K": 4.49, "400 K": 5.87, "500 K": 7.27, "600 K": 8.69}, "notes_on_the_results": {"cautions": ["In cell 2, some interpolated modes away from Γ are imaginary, and are left out."]}}, "thermopower": {"method": "The same Kubo–Greenwood sums, in r²SCAN without spin, by our plane-wave PAW DFT code.", "known_error": "It isn't converged in the mesh or the broadening, and halving or doubling that flipped its sign in about a third of 270 alloys. In three papers' nine glasses, eight of them based on Ca or Ga, its sign was right, and its root-mean-square error was 4 µV/K, against 6 for guessing zero. It didn't follow their changes with composition.", "at_300_k_microvolt_per_k": -0.4, "its_standard_error_over_the_cells": 2.0, "at_other_broadenings_microvolt_per_k": {"0.05 eV": 0.2, "0.2 eV": 0.7}}, "density_of_states": {"method": "Our sums over the same levels, in r²SCAN without spin, by our plane-wave PAW DFT code, each broadened by exp(−x²/s²) with s = 0.15 eV, and counting both spins.", "known_error": "It wasn't checked against measurements. A measured Sommerfeld coefficient is larger than the bare one, by the electrons' coupling to vibrations and spins.", "at_the_fermi_level_per_ev_and_atom": 0.6, "bare_sommerfeld_coefficient_mj_per_k2_and_mole_of_atoms": 1.4, "by_depth_below_the_fermi_level_per_ev_and_atom": {"0.5 eV": 0.78, "1 eV": 1.0, "1.5 eV": 1.19, "2 eV": 1.23, "2.5 eV": 1.27, "3 eV": 1.24, "3.5 eV": 1.12, "4 eV": 0.89, "4.5 eV": 0.67, "5 eV": 0.53, "5.5 eV": 0.42, "6 eV": 0.4, "6.5 eV": 0.43, "7 eV": 0.46, "7.5 eV": 0.44, "8 eV": 0.43}}, "thermodynamics": {"method": "Our harmonic sums over the modes of cells 1 and 2, in r²SCAN without spin, by our plane-wave PAW DFT code, at constant volume and with no part for electrons or spins.", "known_error": "They weren't checked against measurements. They leave out anharmonicity, expansion, the glass transition and the configurational entropy.", "heat_capacity_j_per_g_k": {"100 K": 0.12, "150 K": 0.154, "200 K": 0.174, "250 K": 0.187, "300 K": 0.196, "400 K": 0.207, "500 K": 0.213, "600 K": 0.216}, "vibrational_entropy_at_300_k_j_per_k_and_mole_of_atoms": 29.6, "zero_point_energy_mev_per_atom": 44.2}, "run_times": ["r²SCAN ground state and Kubo–Greenwood sums in our DFT code, 6 runs (96 to 104 atoms): 186 to 254 s each on 16 vCPUs (AMD EPYC).", "r²SCAN relaxation, perturbation theory and Allen–Feldman sums in our DFT code, 2 runs (96 to 104 atoms): 504 to 719 s each on 16 vCPUs (AMD EPYC)."]}